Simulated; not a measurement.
{"formula": "ZrNF", "space_group": "P2_1/c", "property": "surface energy and band edges", "of": {"face": "(1 1 -1)", "termination": "F, with N at 0.34 Å beneath it as cut"}, "method": {"name": "r²SCAN on a slab, with HSE06 for the band edges that are marked so", "program": "dft", "known_error": "In our tests on ten faces, ionisation energies were on average 0.4 eV off in HSE06 and 0.8 in r²SCAN, and up to 1.1 and 1.7 too low (MgO), and seven faces' affinities 0.3 and 0.4 eV off on average, and up to 0.9 and 1.2; the surface energy is untested."}, "notes": ["The cut breaks 8.6 Zr–N (2.12 to 2.14 Å) and 4.3 Zr–F (2.37 Å) bonds per nm², for the two new faces together.", "The slab is bare and stoichiometric. A learned potential (PET-OMat) chose its cut and starting positions, from which r²SCAN relaxed it, with its middle held. A reconstruction may have been missed.", "The remaining notes are on the crystal's structure and ground state.", "The gap in r²SCAN is typically 20 to 30% too narrow, by our tests."], "values": {"surface_energy_J_per_m2": 1.04, "ionisation_energy_eV": 5.61, "electron_affinity_eV": 3.03, "ionisation_energy_hse06_eV": 6.06, "electron_affinity_hse06_eV": 2.77, "gap_at_face_eV": 2.57, "tensile_surface_stress_averaged_over_directions_N_per_m": 2.5, "outer_atoms_move_out_from_slab_middle_A": {"F": -0.23}}, "structure": {"cell": {"a": 5.376, "b": 5.323, "c": 5.395, "beta": 99.98}, "sites": [["Zr", "4e", 0.1796, 0.0214, 0.2848], ["N", "4e", 0.0374, 0.7473, 0.5092], ["F", "4e", 0.4508, 0.1708, 0.6591]], "relaxed_in": "r²SCAN", "starting_structure": "a calculated one from the Materials Project", "slab": {"atoms": 72, "thickness_A": 19.6, "surface_cell": {"a": 6.93, "b": 7.57, "gamma": 117.1}}}, "ground_state": {"method": "r²SCAN", "program": "dft", "energy_above_hull_meV_per_atom": 0, "magnetic_order": "none"}, "run_times": {"this_property": ["The learned potential PET-OMat, first guess at the structure, which DFT may not use (12 atoms): 11 s on 4 vCPUs (AMD EPYC).", "The learned potential PET-OMat, screening and relaxations of candidate slabs, 3 runs (at most 128 atoms): from 1.9 min (1 face) to 7.2 min (15 faces) on 16 vCPUs (AMD EPYC), summing to 12 min.", "r²SCAN relaxation in a fixed cell, 2 runs (24 atoms, 12 k-points, cell with vacuum, 6 steps): 14 to 16 s each on 4 vCPUs.", "r²SCAN single point, 3 runs: from 11 s (12 atoms, 80 k-points) to 20 s (24 atoms, 16 k-points, cell with vacuum) on 4 vCPUs, summing to 44 s.", "r²SCAN relaxation in a fixed cell, 6 runs (cell with vacuum): from 13 s (36 atoms, 12 k-points, 5 steps) to 30 s (72 atoms, 9 k-points, 5 steps) on 16 vCPUs (AMD EPYC), summing to 2.1 min.", "r²SCAN single point, 6 runs (cell with vacuum): from 10 s (48 atoms, 9 k-points) to 21 s (60 atoms, 12 k-points) on 16 vCPUs (AMD EPYC), summing to 89 s.", "r²SCAN single point, 6 runs: from 7 s (12 atoms, 72 k-points) to 19 s (48 atoms, 4 k-points, cell with vacuum) on 4 vCPUs (AMD EPYC), summing to 74 s.", "r²SCAN single point with band energies, 4 runs (cell with vacuum): from 23 s (36 atoms, 16 k-points, bands at 28 k-points) to 43 s (72 atoms, 9 k-points, bands at 20 k-points) on 16 vCPUs (AMD EPYC), summing to 2.2 min.", "r²SCAN single point with band energies, 2 runs (12 atoms, bands at 1 k-point): 6 s (72 k-points) and 6 s (54 k-points) on 4 vCPUs (AMD EPYC).", "HSE06 single point with band energies (12 atoms, 72 k-points, bands at 5 k-points): 16 s on 16 vCPUs (AMD EPYC).", "HSE06 single point, 4 runs (cell with vacuum): from 23 s (24 atoms, 9 k-points) to 47 s (48 atoms, 4 k-points) on 16 vCPUs (AMD EPYC), summing to 2.4 min.", "Together these used 5.5 vCPU-hours.", "These runs were for 4 cuts of its faces together."]}}